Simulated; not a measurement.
{"formula": "SrAl12O19", "space_group": "P6_3mc", "property": "second-order optical susceptibility", "method": {"name": "r²SCAN perturbation theory to third order, for the electrons at low frequency with the ions held", "program": "The DFT code, with our own scripts for the figures over directions", "known_error": "In our tests on 17 crystals with gaps over 1.5 eV in r²SCAN, a main entry was typically 15% from the one measured with infrared light and at worst 3 times it, in NaNO₂, and small entries were far rougher."}, "notes": ["The response has local fields but no excitons, and keeps r²SCAN's own gap, which is about 5.5 eV on its k-mesh, though a mesh can miss the band edges.", "d is half of χ⁽²⁾, in Voigt's notation with x along a and z along c. Symmetry, and Kleinman's at low frequency, gives the entries that aren't listed, and all change sign in the inverted crystal.", "A powder's d is Kurtz and Perry's root mean square over orientations, which ignores phase matching. The largest d is a size, without its sign.", "Miller's ratio is the powder's d over the cube of the mean linear susceptibility.", "The remaining notes are on the crystal's structure and ground state.", "The gap in r²SCAN is typically 20 to 30% too narrow, by our tests."], "values": {"powder_d_pm_per_V": 0.08, "largest_d_with_pump_and_harmonic_polarised_alike_pm_per_V": 0.14, "light_polarised_for_that_d": "along c", "d_pm_per_V": {"d33": -0.14, "d31": 0.07}, "refractive_indices_for_light_polarised": {"across c": 1.757, "along c": 1.751}, "miller_ratio_pm_per_V": 0.009}, "measured": ["Measured on SrAl12O19 (P63/mmc): refractive index 1.702 (at 589 nm, in the basal plane).", "Measured on SrAl12O19 (P63/mmc): refractive index 1.694 (at 589 nm, along c)."], "structure": {"cell": {"a": 5.567, "c": 22.023}, "sites": [["Sr", "2b", "1/3", "2/3", 0.0002], ["Al", "2a", 0, 0, 0.0132], ["Al", "2a", 0, 0, 0.2527], ["Al", "2b", "1/3", "2/3", 0.2807], ["Al", "2b", "1/3", "2/3", 0.4433], ["Al", "2b", "1/3", "2/3", 0.5621], ["Al", "2b", "1/3", "2/3", 0.7245], ["Al", "6c", 0.1676, 0.8324, 0.8612], ["Al", "6c", 0.1693, 0.8307, 0.1445], ["O", "2a", 0, 0, 0.1027], ["O", "2a", 0, 0, 0.3989], ["O", "2b", "1/3", "2/3", 0.1981], ["O", "2b", "1/3", "2/3", 0.8068], ["O", "6c", 0.1546, 0.8454, 0.7001], ["O", "6c", 0.1555, 0.8445, 0.3035], ["O", "6c", 0.1809, 0.8191, 0.5036], ["O", "6c", 0.4976, 0.5024, 0.1047], ["O", "6c", 0.4979, 0.5021, 0.9007]], "relaxed_in": "r²SCAN", "starting_structure": "a calculated one from the Alexandria database"}, "ground_state": {"method": "r²SCAN", "program": "dft", "energy_above_hull_meV_per_atom": 0, "magnetic_order": "none"}, "run_times": {"this_property": ["r²SCAN DFPT Raman tensors and χ⁽²⁾ with their ground state (64 atoms, 9 k-points, 16-point k-mesh for the density and further k-points of its own for the field's response): 2.8 min on 16 vCPUs (Intel Xeon)."]}}